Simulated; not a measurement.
{"formula": "HoNiSb", "space_group": "F-43m", "property": "relaxed structure and ground state", "method": {"name": "rVV10", "program": "VASP 6.6.1", "in_general": "The crystal is relaxed with density functional theory in VASP, a plane-wave PAW code, using rVV10, a nonlocal van der Waals functional, with spin. DFT starts from a learned potential's guess (PET-MAD or PET-OMat) where that lies near the starting structure, and from the starting structure too where the guess goes far. A few collinear magnetic orders are tried wherever a moment survives, and the relaxation keeps the starting symmetry unless such an order lowers it. All this is at 0 K, for perfectly ordered crystals, without zero-point energy, spin–orbit coupling or a Hubbard U. VASP gives the energies, forces and stresses, and our own optimiser moves the atoms and the cell, with the stress corrected for the finite cutoff.", "caveats": ["Holding 4f in the core can leave false steps in formation energy against La and Lu, which keep it in the valence. We haven't measured them in rVV10. A frozen 4f shell overstates the lanthanides' contraction. In our r²SCAN tests against measured cells, insulators' volumes were typically 2% too large with Pr or Nd and 1 to 2% too small with Dy to Tm, against 0.5% too large with Y, La or Lu.", "Our PAW files hold the 4f electrons of Ho in the core, as those of a trivalent ion, so its 4f moments and levels are left out unless a method treats that shell by name."]}, "notes": ["Ho is calculated as trivalent, with its 4f electrons held in the core, so their moment and levels are left out.", "Holding 4f in the core can leave false steps in formation energy against La and Lu, which keep it in the valence. We haven't measured them in rVV10. A frozen 4f shell overstates the lanthanides' contraction. In our r²SCAN tests against measured cells, insulators' volumes were typically 2% too large with Pr or Nd and 1 to 2% too small with Dy to Tm, against 0.5% too large with Y, La or Lu."], "structure": {"cell": {"a": 6.38}, "sites": [["Ho", "4a", 0, 0, 0], ["Ni", "4c", 0.25, 0.25, 0.25], ["Sb", "4b", 0.5, 0.5, 0.5]], "relaxed_in": "rVV10", "starting_structure": "a measured one from the Crystallography Open Database", "before_relaxation": {"space_group": "F-43m", "cell": {"a": 6.29}, "sites": [["Ho", "4a", 0, 0, 0], ["Ni", "4c", 0.25, 0.25, 0.25], ["Sb", "4b", 0.5, 0.5, 0.5]]}}, "values": {"volume_Å3_per_atom": 21.64, "density_g_per_cm3": 8.84, "formation_energy_eV_per_atom": -0.838, "band_gap_eV": 0.28, "least_direct_gap_eV": 1.11, "magnetic_order_without_4f_moments": "none"}, "measured": ["Measured at an unlisted temperature: a = 6.290 Å (Proc. Rare Earth Res. Conf., 11th 2, 642, 1974; COD 1537832). The relaxed volume is 4.3% larger."], "notes_on_the_results": {"notes": ["Relaxed HoNiSb: space group F-43m, 3 atoms in the primitive cell, 21.64 Å³ per atom, 8.84 g/cm³", "Neighbours: Ho has 4 Ni at 2.76 Å and 6 Sb at 3.19 Å. Ni has 4 Sb at 2.76 Å and 4 Ho at 2.76 Å. Sb has 4 Ni at 2.76 Å and 6 Ho at 3.19 Å.", "Formation energy: −0.838 eV per atom, from hcp Ho (space group P6_3/mmc), ferromagnetic fcc Ni (space group Fm-3m) and rhombohedral Sb (space group R-3m).", "Magnetism: no moments survive from a start with parallel spins. Ho's 4f moment is left out, since its 4f electrons are held in the core.", "Band gap (rVV10): 0.28 eV, indirect, from Γ to X. The least direct gap is 1.11 eV, at a point near k = (0.13, 0.04, 0.01). Here k is in the reciprocal axes of the conventional cell."]}, "run_times": {"this_calculation": ["The learned potential PET-OMat, first guess at the structure, which DFT may not use (3 atoms): 7 s on 4 vCPUs (Intel Xeon).", "VASP, rVV10 single point, 5 runs (3 atoms): from 11 s (5×5×5 k-mesh, light settings) to 32 s (7×7×7 k-mesh) on 16 vCPUs, summing to 2.0 min.", "The learned potential PET-OMat, finite-difference Hessian to precondition DFT's relaxation (3 atoms): 8 s on 4 vCPUs (AMD EPYC).", "VASP, rVV10 relaxation (3 atoms, 5×5×5 k-mesh, 3 steps): 43 s on 16 vCPUs (AMD EPYC).", "VASP, rVV10 single point with band energies (3 atoms, 7×7×7 k-mesh, bands at 100 k-points): 41 s on 16 vCPUs (Intel Xeon).", "Together these used 55 vCPU-minutes."]}}